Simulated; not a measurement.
{"formula": "Sr3AlP3", "space_group": "Cmce", "property": "point defect", "of": {"defect": "Si on Al's site"}, "method": {"name": "r²SCAN+rVV10 supercell at one k-point, searched from several starting structures in PBEsol, corrected for its size, and set against HSE06's band edges", "program": "VASP 6.6.1, with our DFT code for the band edges and the permittivity, and pydefect 0.10.1 for the correction"}, "notes": ["Charges from +1 to −1 were calculated, in a supercell of 56 atoms whose images lie 9.9 Å apart. There, at one mean-value k-point, away from Γ, VASP relaxed nine defect structures with PBEsol, and then, with r²SCAN+rVV10, the best at each charge that the defect held. A relaxation stops, often at its first step in the second functional, once it is predicted to gain under 4 meV more in the first or 8 meV in the second, and that gain is counted. One that runs out of steps may have up to 50 meV left. The size correction (after Kumagai and Oba) uses a static permittivity of 14.5 to 16.3 by axis.", "Only the nearest neighbours are listed, so longer bonds may be left out.", "The remaining notes are on the crystal's structure and ground state.", "The gap in r²SCAN+rVV10 is typically 20 to 30% too narrow, by our tests."], "caution": "Some of these results are doubtful; see the notes after them.", "structure": {"cell": {"a": 18.642, "b": 6.435, "c": 12.372}, "sites": [["Sr", "8f", 0, 0.1688, 0.1529], ["Sr", "16g", 0.1772, 0.1848, 0.8684], ["Al", "8d", 0.4159, 0, 0], ["P", "8f", 0, 0.2075, 0.4003], ["P", "16g", 0.1576, 0.2004, 0.6189]], "relaxed_in": "r²SCAN+rVV10", "starting_structure": "a calculated one from the Alexandria database"}, "values": {"host_band_gap_eV": 1.79, "stable_charges": [1, 0], "further_charges_may_be_stable": true, "transition_levels": [{"charges": "+1/0", "above_valence_band_eV": 1.76, "below_conduction_band_eV": 0.03, "kind": "shallow donor"}], "formation_energy_with_fermi_level_at_valence_band_top_eV": {"+1": -0.71, "0": 1.05}, "formation_energy_with_fermi_level_in_mid_gap_eV": 0.19, "growth_for_these_energies": {"favours_the_defect": "most", "chemical_potentials_from_elements_at_0_K_eV": {"Si": 0.0, "Al": -0.53}, "in_equilibrium_with": ["elemental Si", "solid Sr₄SiP₄ from the Materials Project"]}}, "ground_state": {"method": "r²SCAN+rVV10", "program": "our DFT code", "energy_above_hull_meV_per_atom": 0, "magnetic_order": "none"}, "notes_on_the_results": {"notes": ["Aligned by the mean electrostatic potential, HSE06's valence-band top lies 0.29 eV below r²SCAN+rVV10's, and its conduction-band bottom 0.12 eV above r²SCAN+rVV10's, whose gap is 1.39 eV with the supercell's settings. Unless it is said below, a deep level stays put while those edges move, so its depth changes by that edge's shift.", "The level (+1/0) is shallow: no deeper state of its electron was found by a search that began in PBEsol, and a hydrogen-like model with a calculated band mass of 0.6 free-electron masses binds it by roughly 0.034 eV.", "At a charge of +1, it has 4 P at 2.28 Å, where Al had 4 P at 2.39 Å.", "At a charge of −1 the extra electrons spread widely from each of the search's usual starting structures that settled in PBEsol, whose conduction band lies too low. So three distorted starting structures were relaxed again at a k-point where that band lies 0.27 eV higher. The lowest structure that kept those electrons localised wasn't the best at that charge back at the usual k-point. A DX centre isn't ruled out.", "With the Fermi level at the valence-band top, the formation energy is 3.42 eV at a charge of −1. By these runs that charge is never stable, and in a larger cell the defect may not keep it.", "With the Fermi level less than 0.71 eV above the valence-band top its energy is below zero, so it would form until it had pushed the Fermi level back.", "The remaining notes are on the crystal's structure and ground state.", "Learned potentials relaxed some other structures of this formula and put them higher, and DFT didn't calculate them, so one may still be lower."], "on_the_method": {"known_error": "Twenty donors' levels were 0.15 eV from measured ones on average, but the seven deeper than 0.1 eV were 0.4 off and the worst 1.4; formation energies were 0.5 eV off for Schottky and Frenkel pairs, nearly all in halides, and a like calculation of neutral oxygen vacancies was 0.8 eV off."}}, "run_times": {"this_property": ["Our DFT code, r²SCAN single point (28 atoms, 12 k-points): 15 s on 4 vCPUs (AMD EPYC).", "Our DFT code, r²SCAN single point (28 atoms, 48 k-points): 19 s on 16 vCPUs (AMD EPYC).", "Our DFT code, r²SCAN single point with band energies (28 atoms, 12 k-points, bands at 31 k-points): 17 s on 16 vCPUs (AMD EPYC).", "Our DFT code, r²SCAN single point with band energies (28 atoms, 12 k-points, bands at 4 k-points): 19 s on 4 vCPUs (AMD EPYC).", "Our DFT code, HSE06 single point (28 atoms, 12 k-points): 90 s on 32 vCPUs (AMD EPYC).", "Our DFT code, r²SCAN single point with band energies (28 atoms, 45 k-points, bands at 4 k-points): 10 s on 16 vCPUs (AMD EPYC).", "Our DFT code, r²SCAN DFPT Γ-point phonons, permittivity and Born charges with their ground state (28 atoms, 45 k-points, further k-points of its own for the field's response): 3.6 min on 16 vCPUs (AMD EPYC).", "pydefect, finite-size charge corrections, 10 runs: 2 to 4 s each on 4 vCPUs (AMD EPYC), summing to 30 s.", "Its runs, timed or not, include those on the perfect crystal, and any on an element, but not those behind its hull of competing phases."]}}